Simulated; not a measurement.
{"formula": "CaPb2As2", "space_group": "R-3m", "property": "plasma frequency and Fermi velocity", "method": {"name": "r²SCAN+rVV10", "program": "The DFT code and BoltzTraP2 26.3.1", "known_error": "In our tests on 28 metals, its plasma frequencies missed the measured ones by 13% in the median and were mostly too high, most of all in the magnets Fe and FeSn, at 1.7 and 2.6 times the measured."}, "notes": ["The remaining notes are on the crystal's structure and ground state.", "The ground state's two gaps alone don't show whether spin–orbit coupling has inverted the bands."], "caution": "Some of these results are doubtful; see the notes after them.", "values": {"plasma_frequency_eV": null, "rms_fermi_velocity_1e5_m_per_s": null, "resistivity_times_mean_free_path_1e-16_ohm_m2": null}, "structure": {"cell": {"a": 4.215, "c": 27.706}, "sites": [["Ca", "3a", 0, 0, 0], ["Pb", "6c", 0, 0, 0.2164], ["As", "6c", 0, 0, 0.3971]], "relaxed_in": "r²SCAN+rVV10", "starting_structure": "a calculated one from the Alexandria database"}, "ground_state": {"method": "r²SCAN+rVV10", "program": "dft", "energy_above_hull_meV_per_atom": 0, "magnetic_order": "none"}, "notes_on_the_results": {"notes": ["BoltzTraP2 interpolated the bands from 3000 irreducible k-points. The sums over the Fermi surface are at 300 K, without spin–orbit coupling. The plasma frequency is Drude's, unscreened. All electrons are taken to have one mean free path λ, which isn't calculated. Correlations that make electrons heavier are left out. The figures below failed a check, so they are only a guide, and aren't given as values.", "The plasma frequency is 0.38 eV in the ab plane and 0.44 along c, with a root mean square of 0.40. The root-mean-square velocity is 3.30 × 10⁵ m/s. On their own k-mesh, these sums have 0.016 states per eV and atom at the Fermi level.", "The resistivity times λ is 1200 × 10⁻¹⁶ Ω m² in the ab plane and 910 along c, with a harmonic mean of 1100. A product of over 999 isn't given as a value, since it is only rough, and the k-mesh's noise can make it far too low.", "With under 0.02 states per eV and atom at the Fermi level the sums are unsure, since the k-meshes may miss or misjudge such small pockets of carriers.", "The remaining notes are on the crystal's structure and ground state.", "The ground state's bands, in r²SCAN+rVV10, touch or overlap only slightly, and that functional can close a real gap."]}, "run_times": {"this_property": ["r²SCAN+rVV10 single point with band energies (5 atoms, 392 k-points, bands at 66 k-points): 18 s on 4 vCPUs (Intel Xeon).", "r²SCAN+rVV10 single point with band energies, 8 runs (5 atoms, 392 k-points): from 8 s (bands at 169 k-points) to 29 s (bands at 3,000 k-points) on 16 vCPUs (Intel Xeon), summing to 1.8 min.", "BoltzTraP2, band interpolation and Boltzmann transport, 5 runs (5 atoms, 2 bands): from 3 s (66 irreducible k-points) to 72 s (3,000 irreducible k-points) on 4 vCPUs (AMD EPYC), summing to 92 s.", "Together these used 36 vCPU-minutes."]}}